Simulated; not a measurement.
{"title": "Diffusion of Re through CsCl-type RuSi, by Si vacancies", "series": ["Guests in CsCl-type RuSi, on the Si site", "Re in silicides, on a non-metal's site"], "method": "Plane-wave PAW DFT in our DFT code, in a neutral periodic cell of the ideal crystal, of fixed size, at 0 K, with no zero-point energy or spin–orbit coupling. The learned potential PET-OMat-S 1.0 proposed starting structures, and gives none of the values. r²SCAN relaxed them with quicker settings: a 2×2×2 k-mesh, a smearing of 0.2 eV, coarser grids, larger cores for a host's late metals, and plane waves that fade out around 390 eV. r²SCAN's energies are single points at those structures, on a 6×6×6 mesh (interpolated from a coarser one) with that cutoff at 450 eV and a search for lower electronic and magnetic states, and are extrapolated from a smearing of 0.1 eV to none. PBEsol, RPBE and optB86b-vdW gave single points on the coarse mesh, with spin only where r²SCAN has moments and with those structures stretched to each one's own lattice, and take r²SCAN's correction for the mesh.", "search": "The potential found 14 forms and tried 69 paths between them. r²SCAN then made 14 relaxations, screened the saddles that could matter by single points, and made 6 climbing-image elastic bands, from bent starts. No saddle's vibrations were calculated. The search allows one vacancy, within 5.3 Å of the guest, and at most one host atom on a wrong site, so it leaves out clusters of vacancies. This is diffusion through the perfect lattice, while in a real film grain boundaries are often much faster.", "definitions": "The migration barrier is the highest saddle of the lowest path found on which the guest can travel without end, over the defect's lowest form. The pair has to travel as a whole, so the vacancy must also get round the guest, or leave it and come back. A binding energy is positive where the two attract. The activation energies are the highest saddle over the lone guest on its site, with and without the cost of making the vacancy, and hold at low temperature while few guests are paired. But where a vacancy costs less than the binding energy, most guests on these sites are paired in equilibrium, so the one with equilibrium vacancies counts from the pair, and equals the migration barrier. Clusters aren't allowed for. A guest that prefers another sort of site has to pay that difference too. A removed host atom goes to a reservoir at either of two limits. Each is where the host meets that pure element (hexagonal close-packed Ru; diamond-cubic Si) or, if that comes first, where the other element's vacancies cost nothing. Each method has its own limits, which are named as in r²SCAN. These are outer bounds, which ignore antisites, the host's other compounds and any that the guest would form. A relaxation volume is by how much the defect would swell a free crystal, and directions are on the conventional cell's three axes.", "known_errors": "Against measurements, the main method's activation energies with equilibrium vacancies, taken at a pure element's chemical potential or midway between the two and not at these records' narrower limits, were 51% off on average (2.25 eV, and at worst 101% too high, for Mo in MoSi₂) for 10 cases in TiC, ZrC, NbC, NiAl, MoSi₂, TiSi₂, CoSi₂ and TiN, and 9 were too high. That misses our mark for the values. The other functionals erred alike. The cell's size and the search's limits explain a part. The rest, which wasn't tested, is probably that real samples are off stoichiometry, and diffuse by clusters of defects or along boundaries. So diffusion in a real film may be many decades faster. The barrier wasn't checked apart from the other terms. In tests, a final mesh 1.6 times as dense moved 9 barriers by 0.01 eV on average (0.4% of their size, and 0.03 eV at most), and 21 vacancies' formation energies by 0.03 eV on average (1.4% of their size, and 0.13 eV at most). Cells of twice the size moved 14 barriers by 0.09 eV on average (3.0% of their size, and 0.39 eV at most), and 12 vacancies' formation energies by 0.07 eV on average (2.3% of their size, and 0.29 eV at most). VASP in our DFT code's place moved 7 barriers by 0.01 eV on average (0.3% of their size, and 0.02 eV at most), and 4 vacancies' formation energies by 0.01 eV on average (0.3% of their size, and 0.02 eV at most). The search can miss a lower path or form. Of 53 routes that a test searched again, twice as hard and with other potentials, 4 ended with a saddle or a resting form over 0.1 eV lower, and 2 with one that much higher, by up to 23% of the barrier. Binding energies are less sure in proportion. The denser mesh moved 7 of them by 0.03 eV on average (9% of their size, and 0.06 eV at most), and the larger cells moved 10 by 0.04 eV (10%, and 0.14 eV at most).", "doubts": ["Some of these results are doubtful; see the notes after them."], "host": {"name": "CsCl-type RuSi", "structure": "CsCl type", "space_group": "Pm-3m (221)", "r²SCAN lattice constants, Å": [2.914, 2.914, 2.914], "r²SCAN bulk modulus, GPa": 279, "supercell": "108 sites, at least 12.36 Å from their images", "formation energy, eV per atom": {"r²SCAN": -0.65, "PBEsol": -0.71, "RPBE": -0.6, "optB86b-vdW": -0.59}, "r²SCAN mean Bader charges, e": {"Ru": -0.78, "Si": 0.78}, "r²SCAN chemical potentials, in eV from the pure elements'": {"Si-rich": {"Ru": -1.3, "Si": 0.0}}}, "values": {"migration barrier, eV": {"r²SCAN": 2.49, "PBEsol": 2.21, "RPBE": 1.94, "optB86b-vdW": 1.87}, "vacancy's formation energy, eV": {"against pure Si": {"PBEsol": 0.92, "RPBE": 0.47, "optB86b-vdW": 0.6}, "Ru-rich (where Si vacancies cost nothing)": {"r²SCAN": 0.0, "PBEsol": 0.0, "RPBE": 0.0, "optB86b-vdW": 0.0}, "Si-rich": {"PBEsol": 0.92, "RPBE": 0.47, "optB86b-vdW": 0.6}}, "activation energy with equilibrium vacancies, eV": {"Ru-rich (where Si vacancies cost nothing)": {"r²SCAN": 2.49, "PBEsol": 2.21, "RPBE": 1.94, "optB86b-vdW": 1.87}, "Si-rich": {"r²SCAN": 2.53, "PBEsol": 2.85, "RPBE": 2.11, "optB86b-vdW": 2.16}}, "binding energy of the lowest pair, eV": {"r²SCAN": 0.24, "PBEsol": 0.28, "RPBE": 0.3, "optB86b-vdW": 0.32}, "activation energy at a fixed concentration of vacancies, eV": {"r²SCAN": 2.26, "PBEsol": 1.93, "RPBE": 1.64, "optB86b-vdW": 1.56}, "r²SCAN binding energy of a pair 5.05 Å apart, partly with the quicker settings, eV": 0.23, "the path's highest hop that moves the guest": {"in which": "the guest moves 1.97 Å", "its top over the lowest pair, eV": {"r²SCAN": 2.49, "PBEsol": 2.01, "RPBE": 1.94, "optB86b-vdW": 1.87}}, "directions": "That barrier is for travel in all three dimensions."}, "rates": {"about": "Each is log₁₀ of a rate in s⁻¹, as ν exp(−E/kT) with that functional's energy. ν is 3.5 THz, the frequency in a sine-shaped well of the limiting hop's r²SCAN height, length and mass. That leaves out the entropy and the number of equivalent hops, which can add two or more decades, and an error of 0.1 eV is 0.75 decades at 400 °C.", "one pair's passages over the highest saddle": {"100 °C": {"r²SCAN": -21.1, "PBEsol": -17.2, "RPBE": -13.7, "optB86b-vdW": -12.7}, "400 °C": {"r²SCAN": -6.1, "PBEsol": -4.0, "RPBE": -2.0, "optB86b-vdW": -1.5}, "800 °C": {"r²SCAN": 0.8, "PBEsol": 2.2, "RPBE": 3.4, "optB86b-vdW": 3.8}}}, "the lowest form, in r²SCAN": {"form": "The guest is on a site of Si, 0.02 Å from its centre. Empty site: Si (4.1 Å from the guest).", "guest's nearest atoms' distances, Å": {"Ru": [2.57, 2.57, 2.58, 2.58, 2.59, 2.59, 2.6, 2.6], "Si": [2.88, 2.88, 2.89, 2.89, 2.92, 2.92]}, "guest's Bader charge, e": 0.38, "guest's Bader volume, Å³": 13.5, "guest's moment, μB": 1.39, "relaxation volume, Å³": 0.0, "atoms around the guest (x y z from it, Å)": "Ru 1.45 -1.55 1.45; Ru 1.45 1.55 1.45; Ru -1.51 1.48 1.48; Ru 1.48 1.49 -1.51; Ru -1.51 -1.49 1.48; Ru 1.48 -1.49 -1.51; Ru -1.50 -1.49 -1.51; Ru -1.50 1.49 -1.50; Si 0.08 0.00 2.88; Si 2.88 0.00 0.09; Si 0.00 2.89 0.00; Si 0.00 -2.89 0.00; Si -0.01 0.00 -2.92; Si -2.92 0.00 -0.01"}, "the highest saddle, in r²SCAN": {"on a hop in which": "the guest moves 1.97 Å", "guest's nearest atoms' distances, Å": {"Ru": [2.39, 2.53, 2.53, 2.73], "Si": [2.45, 2.53, 2.54, 2.97, 3.0]}, "guest's Bader charge, e": 0.05, "guest's Bader volume, Å³": 16.5, "guest's moment, μB": 0.0, "relaxation volume, Å³": 2.2, "atoms around the guest (x y z from it, Å)": "Ru 1.65 0.47 1.67; Si -0.88 -2.11 -0.87; Si 2.20 0.93 -0.82; Ru 0.72 -0.60 -2.35; Ru -2.35 -0.59 0.74; Si -0.84 0.93 2.21; Ru 0.63 2.58 0.64; Si 2.10 -1.95 -0.76; Si -0.79 -1.97 2.13; Ru -2.26 -0.56 -2.24; Ru 0.66 2.34 -2.25; Ru -2.27 2.35 0.68; Ru 0.63 -3.36 0.65"}, "path": {"about": "Energies here are r²SCAN's with the quicker settings, over form A, which is the lowest with the final ones. These hops can be repeated without end, and each round advances the guest by 4.12 Å along [0 1 -1] on average.", "forms": {"A": {"energy, eV": 0.0, "form": "The guest is on a site of Si, 0.02 Å from its centre. Empty site: Si (4.1 Å from the guest)."}, "B": {"energy, eV": 0.12, "form": "The guest is on a site of Si, 0.07 Å from its centre. Empty site: Si (2.8 Å from the guest)."}, "C": {"energy, eV": 1.74, "form": "The guest is on a site of Si, 0.62 Å from its centre. Empty or shared sites: Ru (1.9 Å from the guest), Si (3.6 Å from the guest). An atom of Ru (2.9 Å from the guest) lies off the sites, 2.42 Å from an atom of Si."}, "D": {"energy, eV": 0.55, "form": "The guest is on a site of Ru, 0.07 Å from its centre. Empty or shared site: Si (2.6 Å from the guest). An atom of Ru (2.5 Å from the guest) stands on a site of Si."}, "E": {"energy, eV": 0.63, "form": "The guest is on a site of Ru, 0.05 Å from its centre. Empty or shared site: Si (2.6 Å from the guest). An atom of Ru (2.5 Å from the guest) stands on a site of Si."}}, "hops": [{"from": "A", "to": "B", "in which": "an atom of Si moves 2.73 Å", "top, eV": 1.71}, {"from": "B", "to": "A", "in which": "an atom of Si moves 2.73 Å", "top, eV": 1.71}, {"from": "A", "to": "C", "in which": "an atom of Ru moves 1.87 Å", "top, eV": 2.13}, {"from": "C", "to": "D", "in which": "the guest moves 1.97 Å", "top, eV": 2.39}, {"from": "D", "to": "E", "in which": "an atom of Si moves 2.73 Å", "top, eV": 2.33}, {"from": "E", "to": "D", "in which": "an atom of Si moves 2.73 Å", "top, eV": 2.33}, {"from": "D", "to": "C", "in which": "the guest moves 1.97 Å", "top, eV": 2.39}, {"from": "C", "to": "A", "in which": "an atom of Ru moves 1.87 Å", "top, eV": 2.13}]}, "notes_on_the_results": {"doubts": ["In r²SCAN the guest and a vacancy on the Si sites still attract by 0.23 eV when 5.05 Å apart. If that comes from the cell's size, that site's solution, binding and activation energies are off by up to as much."]}, "run_times": ["r²SCAN relaxation of the perfect supercell, in our DFT code (108 atoms): 90 s on 16 vCPUs (Intel Xeon).", "r²SCAN single points at the full cutoff, on the fine mesh with a search for lower electronic states, and on the coarse mesh, in our DFT code, 7 runs (107 to 108 atoms): 30 to 54 s each on one H100.", "single points in PBEsol, RPBE, optB86b-vdW, in our DFT code, 4 runs (107 to 108 atoms): 11 to 51 s each on one H100.", "relaxations of a reference crystal or molecule in each functional, in our DFT code, 8 runs (2 to 8 atoms): 6 to 14 s each on 8 vCPUs (AMD EPYC).", "a search for forms and paths with the learned potential PET-OMat-S 1.0, which only proposes structures (107 atoms): 805 s on 8 vCPUs (AMD EPYC).", "a stretch of the search for the lowest path, which is many r²SCAN relaxations and elastic bands, in our DFT code (107 atoms): 281 s on one H100.", "a search for single sites' forms with the learned potential PET-OMat-S 1.0, which only proposes structures, 2 runs (107 to 108 atoms): 56 to 144 s each on 4 vCPUs (AMD EPYC, Intel Xeon).", "r²SCAN relaxations of one site, in our DFT code, 2 runs (107 to 108 atoms): 81 to 175 s each on 8 vCPUs (AMD EPYC, AMD EPYC 9755)."]}